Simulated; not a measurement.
{"fragment": "Ru(CH3C(O)CHC(CH2)O)", "formula": "RuC5H6O2", "face": "Ru(10-15)", "about": "Part of a network of reactions for the thermal atomic layer deposition of Ru on itself. The slab was cut from the crystal at rev-vdW-DF2's lattice (a = 2.711, c = 4.276 Å), and is 7.2 Å thick, with its lowest 50% of atoms held. It has narrow (0001) terraces, between steps of both close-packed sorts. In rev-vdW-DF2's tests of this slab with Cl, CO and an adatom, a finer k-mesh than the energies' moved an energy of adsorption by up to 0.01 eV (0.6%), a wider cell (where the site was the same) by 0.01 eV (0.6%), and more held layers by 0.13 eV (7.0%), where the percentages are of those energies' mean size.", "method": "Plane-wave PAW DFT. rev-vdW-DF2 made the structures and vibrations, from starts that learned potentials proposed, and r²SCAN+rVV10, optB88-vdW and RPBE are single points on those structures. optB88-vdW is close kin to rev-vdW-DF2, so their agreement shows little, and RPBE has no dispersion, so it binds large fragments too weakly. A star marks what is adsorbed. Each fragment is alone in its cell on a clean face, where a film that grows is crowded and rough. Energies are electronic, with no zero-point energy unless they say so. The slab is Ru80, with its lowest 40 atoms held, in a cell of 1.35 nm² by 25 Å, with a dipole correction. Its k-mesh is 2×2 shifted for structures and 3×3 for energies, which are extrapolated from a Gaussian smearing of 0.2 eV. Each energy had a search for lower electronic states. rev-vdW-DF2's also tested for a magnet, and the other methods have spin only where it found one. Free molecules and solids were relaxed in rev-vdW-DF2 too, in cells and meshes of their own, and each method has one cutoff for them and the slab. Atoms count as bonded within 1.22 times the sum of their covalent radii plus 0.1 Å, and hollows of different stacking aren't told apart. Wavenumbers are with the slab held still, so by the reduced mass the stretch of a bond to one of its atoms is too low, by up to about half where that atom is much the lighter.", "search": "The learned potential PET-MAD relaxed 112 starts, which were made by docking it at random sites. It then tried 96 changes to the lowest. Another learned potential relaxed 144 more starts. DFT relaxed 6 of the proposed structures. Its state came from none of those searches' starts, but from a second search or a saddle's descent.", "known_errors": ["Against 9 binding energies of H, O and small molecules on Ru, Rh and Ir, derived from measurements, the mean absolute error was 0.33 eV (29% of the mean size) in rev-vdW-DF2, 0.49 (43%) in r²SCAN+rVV10, 0.33 (29%) in optB88-vdW and 0.29 (25%) in RPBE. In rev-vdW-DF2, all of them were too strong. RPBE's error is mostly that of NH₃ and two alkanes, which it binds too weakly or not at all. In rev-vdW-DF2, 7 differences between them of over 0.2 eV (0.61 on average) were 25% off, and 100% had the right sign. So rev-vdW-DF2 missed our pass mark (0.2 eV and 25%, with differences under 50% off and 85% right in sign). Trends between faces are barely tested. No measured case had a halogen, a precursor or a large ligand, or was on Mo or a compound.", "In all 26 whole reactions that were checked against tabulated enthalpies (of metal halides, carbonyls and RuO₄), all four methods put the way from the gaseous precursor to the film too far uphill, by a mean 1.6 to 1.9 eV a molecule (47% to 57% of the mean size). Their spread doesn't show this error, and how it's shared among the steps is unknown.", "A random 75 early fragments were searched again, about three times as hard and from another seed. In rev-vdW-DF2 that found a state over 0.1 eV lower (3% of a mean formation energy) in 6 of them, by at most 0.8 eV. The larger ones among them had had about 50 to 65 starts on PET-MAD, where later ones have 112."], "first_starts_that_became_something_else_on_PET-MAD": {"RuH(CH3C(O)CHC(CH)O)*": 1, "Ru(CH3C(O)CHC(CH)O)* + H*": 1, "Ru(CH2CO)(CH3CO)(CH)*": 1, "Ru(CH3C(O)CC(CH2)O)* + H*": 1, "others": 1}, "formation_energy_eV": {"reaction": "Ru(solid) + 5 CH4(g) + 2 H2O(g) → Ru(CH3C(O)CHC(CH2)O)* + 9 H2(g)", "rev-vdW-DF2": 3.36, "r²SCAN+rVV10": 3.71, "optB88-vdW": 3.23, "RPBE": 5.78, "range": "2.55 eV, 63% of their mean size (0.48 eV without RPBE)", "signs": "agree"}, "in_rev-vdW-DF2": {"bonded": "Ru to 5 Ru; C to 1 Ru (×3); O to 1 Ru", "bonds_to_the_slab_Å": {"Ru1–Ru(s)": [2.49, 2.5, 2.54, 2.6, 2.73], "C2–Ru(s)": [2.23], "C7–Ru(s)": [2.2], "C9–Ru(s)": [2.28], "O14–Ru(s)": [1.98]}, "own_bonds_Å": {"C2–C5": 1.43, "Ru1–O6": 2.0, "C5–O6": 1.32, "C5–C7": 1.46, "C7–C9": 1.44, "C9–C10": 1.51, "C9–O14": 1.35}, "bader_charge_e": -0.73, "bader_charges_e": {"Ru1": 0.25, "C2": -0.16, "C5": 0.63, "O6": -1.08, "C7": -0.13, "C9": 0.53, "C10": 0.02, "O14": -1.02}, "work_function_eV": {"clean": 4.87, "with_it": 4.69}, "d_band_centre_of_the_bonded_atoms_when_clean_eV": -1.44, "largest_move_of_a_slab_atom_Å": 0.11, "wavenumbers_cm-1": "79 85 109 131 135 154 170 179 242 274 305 331 345 409 435 516 557 592 635 733 791 844 889 907 978 985 1001 1111 1223 1263 1288 1345 1381 1402 1415 1424 2919 2992 3002 3026 3059 3092", "poses_and_their_eV_above_it_on_the_structures_mesh": [["Ru to 5 Ru; C to 1 Ru (×3); O to 1 Ru", 0.0], ["Ru to 5 Ru; C to 1 Ru (×3); O to 1 Ru (×2)", 0.13], ["Ru to 5 Ru; C to 1 Ru (×3); O to 1 Ru", 0.32], ["Ru to 5 Ru; C to 1 Ru (×2); O to 1 Ru", 0.57], ["Ru to 5 Ru; C to 1 Ru; O to 1 Ru", 0.75], ["Ru to 5 Ru; C to 1 Ru (×2)", 0.78]], "structure_Å": "Ru1 0.00 0.00 0.61; C2 -1.99 2.71 1.39; H3 -2.60 3.51 1.81; H4 -0.91 2.89 1.42; C5 -2.36 1.38 1.77; O6 -1.43 0.45 1.93; C7 -3.72 0.95 2.07; H8 -3.79 0.00 2.60; C9 -4.90 1.80 2.08; C10 -6.17 1.27 2.70; H11 -6.24 0.18 2.63; H12 -6.18 1.55 3.77; H13 -7.04 1.72 2.22; O14 -4.83 3.14 1.98; Ru(s) 0.02 -1.47 -1.46; Ru(s) -0.30 1.30 -1.49; Ru(s) -2.34 -0.36 -0.75; Ru(s) 2.20 -1.18 -0.13; Ru(s) 1.88 1.47 -0.13; Ru(s) -2.66 2.40 -0.72; Ru(s) -4.64 0.74 0.08; Ru(s) -4.99 3.49 0.04"}, "run_times": ["a search for a fragment's poses with the learned potential PET-MAD (94 atoms): 996 s on 16 vCPUs (AMD EPYC).", "relaxations with a learned potential, and not DFT (94 atoms): 42 s on one shared H100.", "rev-vdW-DF2 relaxation of a slab, 7 runs (80 to 94 atoms): 45 to 1,588 s each on 16 vCPUs (AMD EPYC, Intel Xeon).", "rev-vdW-DF2 single point on a slab, with a search for lower electronic states, 3 runs (80 to 94 atoms): 31 to 525 s each on 16 vCPUs (AMD EPYC).", "r²SCAN+rVV10 single point on a slab, with a search for lower electronic states, 2 runs (80 to 94 atoms): 170 to 283 s each on 16 vCPUs (AMD EPYC).", "optB88-vdW single point on a slab, with a search for lower electronic states, 2 runs (80 to 94 atoms): 45 to 83 s each on 16 vCPUs (AMD EPYC).", "RPBE single point on a slab, with a search for lower electronic states, 2 runs (80 to 94 atoms): 39 to 68 s each on 16 vCPUs (AMD EPYC).", "rev-vdW-DF2 force constants of an adsorbate by finite differences in the DFT code, 3 runs (94 atoms): 625 to 2,366 s each on 16 vCPUs (AMD EPYC, Intel Xeon)."]}